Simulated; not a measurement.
{"formula": "LaAgSn", "space_group": "P6_3mc", "property": "Mössbauer parameters", "of": {"nucleus": "119Sn"}, "method": {"name": "r²SCAN", "program": "dft", "known_error": "In our tests its isomer shifts missed 27 measured ones by 0.12 mm/s on average, and its splittings were typically a quarter off, and too large for tin(II)."}, "notes": ["The parameters are for atoms at rest. Velocities are for the γ ray of 23.87 keV. The splitting has the sign of eQVzz, for the excited level's tabulated quadrupole moment Q of −132 mb (Stone, IAEA, INDC(NDS)-0833, 2021).", "The isomer shift is against CaSnO₃ or SnO₂, from the density at the nucleus by a straight line that is fitted to the measured shifts of 27 sites. How well it ranks similar crystals hasn't been tested.", "Spin–orbit coupling is left out, which can move the gradients at and beside Sn. In our tests it moved some heavy elements' by next to nothing, and Bi's in Bi₂Se₃ by over half."], "caution": "The crystal's structure or ground state is in some doubt; see the notes after the results.", "structure": {"cell": {"a": 4.82, "c": 7.992}, "sites": [["La", "2a", 0, 0, 0], ["Ag", "2b", "1/3", "2/3", 0.209], ["Sn", "2b", "1/3", "2/3", 0.78]], "relaxed_in": "r²SCAN", "starting_structure": "a calculated one from the Open Quantum Materials Database"}, "values": {"sites": {"Sn": {"isomer_shift_mm_per_s": 1.82, "quadrupole_splitting_mm_per_s": -0.26, "Vzz_1e21_V_per_m2": 3.09, "asymmetry": 0, "Vzz_axis": "along c"}}}, "ground_state": {"method": "r²SCAN", "program": "dft", "energy_above_hull_meV_per_atom": 0, "magnetic_order": "none"}, "notes_on_the_results": {"notes": ["By Löwdin's projections, Sn's valence shell holds 1.43 s and 3.33 p electrons, of which the p orbital along the axis of Vzz holds 1.09 electrons, and the two across it 1.12 each on average. These counts move charge from anions to cations, so they compare only between sites with like neighbours, and to about 0.03 electron. In our tests an imbalance of under 0.2 electron followed the gradient poorly. In a few test crystals an s electron was worth about +3.6 mm/s of shift, and a p electron −0.4.", "The remaining notes are on the crystal's structure and ground state.", "Learned potentials relaxed some other structures of this formula and put them higher, and DFT didn't calculate them, so one may still be lower."]}, "run_times": {"this_property": ["r²SCAN single point with electric field gradients (6 atoms, 3,179 k-points): 12 s on 16 vCPUs (AMD EPYC).", "r²SCAN single point with electric field gradients (6 atoms, 1,352 k-points): 23 s on 4 vCPUs (AMD EPYC).", "r²SCAN single point (6 atoms, 700 k-points): 22 s on 4 vCPUs (AMD EPYC).", "Together these used 6.2 vCPU-minutes."]}}